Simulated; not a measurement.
{"formula": "BaMgSiO4", "space_group": "P6_3", "property": "lattice thermal conductivity", "of": {"temperature_K": 300}, "method": {"name": "harmonic phonons by finite displacements in r²SCAN", "program": "Our DFT code for the forces and phonopy 4.13 for the interpolation, with our own scripts for the force constants and sums", "known_error": "In our tests of r²SCAN, 11 of 136 crystals with a measured structure had an imaginary mode, and in 7 crystals whose lowest mode was at 20i to 73i cm⁻¹, VASP's lay within 9 cm⁻¹ of it."}, "notes": ["Wavevectors q are in the reciprocal axes of the conventional cell.", "The remaining notes are on the crystal's structure and ground state.", "The gap in r²SCAN is typically 20 to 30% too narrow, by our tests."], "caution": "Some of these results are doubtful; see the notes after them.", "structure": {"cell": {"a": 9.128, "c": 8.757}, "sites": [["Ba", "2a", 0, 0, 0], ["Ba", "2b", "1/3", "2/3", 0.0172], ["Ba", "2b", "1/3", "2/3", 0.5247], ["Mg", "6c", 0.0124, 0.3317, 0.2132], ["Si", "6c", 0.0116, 0.3398, 0.8179], ["O", "6c", 0.0619, 0.3498, 0.9982], ["O", "6c", 0.0908, 0.236, 0.7326], ["O", "6c", 0.0939, 0.5343, 0.7568], ["O", "6c", 0.194, 0.7632, 0.3005]], "relaxed_in": "r²SCAN", "starting_structure": "a calculated one from the Materials Project"}, "values": {"conductivity_W_per_m_K": null}, "ground_state": {"method": "r²SCAN", "program": "our DFT code", "energy_above_hull_meV_per_atom": 22, "magnetic_order": "none"}, "notes_on_the_results": {"notes": ["No conductivity was calculated, since the Boltzmann equation needs every phonon to be real.", "There are imaginary modes at 1 of the 5 wavevectors that were calculated. The lowest calculated mode is 24i cm⁻¹ at q = (0, 0, 1/4). It has 58% of its kinetic energy on O and 31% on Ba. O moves furthest. So the crystal would probably distort at 0 K, unless zero-point motion prevents it. Heat can make such a structure stable, which harmonic phonons can't show."]}, "run_times": {"this_property": ["Our DFT code, r²SCAN single point, 211 runs: from 24 s (42 atoms, 48 k-points) to 2.9 min (168 atoms, 9 k-points) on 16 vCPUs, summing to 3.7 h.", "Our DFT code, r²SCAN single point (42 atoms, 36 k-points): 76 s on 4 vCPUs (AMD EPYC).", "Our DFT code, r²SCAN DFPT permittivity and Born charges with their ground state (42 atoms, 3×3×3 k-mesh, further k-points of its own for the field's response): 53 s on 16 vCPUs (AMD EPYC).", "phonopy, phonon spectrum and thermal properties from given force constants (42 atoms): 14 s on 4 vCPUs (AMD EPYC).", "phonopy, phonon density of states from given force constants (42 atoms): 6 s on 4 vCPUs (AMD EPYC).", "Together these used 59 vCPU-hours."]}}